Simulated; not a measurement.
{"formula": "EuRu2Si2", "space_group": "I4/mmm", "property": "plasma frequency and Fermi velocity", "method": {"name": "r²SCAN", "program": "The DFT code and BoltzTraP2 26.3.1", "known_error": "In our tests on 28 metals, its plasma frequencies missed the measured ones by 13% in the median and were mostly too high, most of all in the magnets Fe and FeSn, at 1.7 and 2.6 times the measured."}, "notes": ["BoltzTraP2 interpolated the bands from 556 irreducible k-points. The sums over the Fermi surface are at 300 K, without spin–orbit coupling. The plasma frequency is Drude's, unscreened. All electrons are taken to have one mean free path λ, which isn't calculated. Correlations that make electrons heavier are left out.", "These are the figures of the magnetic order that is given, and can change much with that order.", "The remaining notes are on the crystal's structure and ground state.", "r²SCAN puts Eu's filled 4f levels too high, which narrows the gap of a compound of divalent Eu or closes it, and its volume can be 5% too small. It also binds trivalent Eu too weakly, by about 0.6 eV for each Eu atom beyond its usual error, in our test against measurement.", "r²SCAN can choose the wrong magnetic order in a metal."], "structure": {"cell": {"a": 4.206, "c": 9.829}, "sites": [["Eu", "2a", 0, 0, 0], ["Ru", "4d", 0, 0.5, 0.25], ["Si", "4e", 0, 0, 0.3604]], "relaxed_in": "r²SCAN", "starting_structure": "a calculated one from the Materials Project"}, "values": {"plasma_frequency_eV": 3.06, "rms_fermi_velocity_1e5_m_per_s": 3.2, "resistivity_times_mean_free_path_1e-16_ohm_m2": 19.1, "lowest_plasma_frequency_eV": 2.99, "highest_plasma_frequency_eV": 3.1, "resistivity_times_mean_free_path_along_best_axis_1e-16_ohm_m2": 18.8, "resistivity_times_mean_free_path_along_worst_axis_1e-16_ohm_m2": 19.3, "spin_polarisation_of_current_percent": 2}, "ground_state": {"method": "r²SCAN", "program": "dft", "energy_above_hull_meV_per_atom": 0, "magnetic_order": "ferromagnetic"}, "notes_on_the_results": {"notes": ["The plasma frequency is 3.10 eV in the ab plane and 2.99 along c, with a root mean square of 3.06.", "The resistivity times λ is 19.3 × 10⁻¹⁶ Ω m² in the ab plane and 18.8 along c, with a harmonic mean of 19.1.", "The mean plasma frequency is 2.19 eV for the majority spin and 2.14 eV for the minority spin, which add in squares. In these sums the two spins have 0.46 and 0.15 states per eV and atom, with root-mean-square velocities of 2.63 and 4.53 × 10⁵ m/s. With one relaxation time, the current's spin polarisation is 2%, in favour of the majority spin."]}, "run_times": {"this_property": ["r²SCAN single point with band energies (5 atoms, 1,125 k-points, bands at 89 k-points, spin-polarised): 34 s on 4 vCPUs (AMD EPYC).", "r²SCAN single point with band energies, 4 runs (5 atoms, 1,125 k-points, spin-polarised): from 7 s (bands at 320 k-points) to 15 s (bands at 556 k-points) on 16 vCPUs (AMD EPYC), summing to 46 s.", "BoltzTraP2, band interpolation and Boltzmann transport, 3 runs (5 atoms, 16 bands): from 11 s (89 irreducible k-points) to 15 s (556 irreducible k-points) on 4 vCPUs (AMD EPYC), summing to 40 s.", "Together these used 17 vCPU-minutes."]}}